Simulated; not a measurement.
{"formula": "TiTa5Ir2", "space_group": "P-4m2", "property": "relaxed structure and formation energy", "method": {"name": "r²SCAN", "program": "our DFT code", "known_error": "On alloys and other crystals with few anions or none in our tests, it missed measured formation enthalpies by 0.05 eV per atom and volumes by 1.5% on average. Its competing phases and elements may have used one too. Put on one zero, their energies agreed within 0.13 meV per atom in nine of ten, but about one magnetic run in fifty ended in another state."}, "notes": ["A learned potential took the relaxation's first steps, and DFT finished it. No distortion of lower symmetry was looked for, except any that an order of spins or orbitals brings, so the crystal may be unstable against one.", "The values with spin–orbit coupling rest on a further run, with no atom moved. All the others leave it out. In our tests on six compounds, our DFT code and VASP differed by 0.01 eV per atom on average in the coupling's effect on the formation energy.", "The hull is built from a list of measured and predicted phases of these elements, in the same method. Most of those were relaxed by a learned potential and then loosely by DFT, which in a few left the potential's cell as it was.", "In our tests the cohesive energies of 22 transition metals missed by 0.4 eV per atom on average, and a compound carries its elements' errors in proportion.", "The states at the Fermi level are averaged over about 0.1 eV.", "A label such as Ta1 counts that element's sites, in the structure's order.", "The formation energy is relative to ω-Ti (lower in r²SCAN than its usual form), bcc Ta and fcc Ir.", "Our list of phases has no other structure of this formula, so none was compared."], "structure": {"cell": {"a": 5.128, "c": 5.084}, "sites": [["Ti", "1a", 0, 0, 0], ["Ta", "1d", 0, 0, 0.5], ["Ta", "4k", 0.2501, 0.5, 0.2471], ["Ir", "2g", 0, 0.5, 0.749]], "relaxed_in": "r²SCAN", "before_relaxation": {"source": "a calculated one from the Open Quantum Materials Database", "space_group": "P-4m2", "cell": {"a": 5.156, "c": 5.102}, "sites": [["Ti", "1a", 0, 0, 0], ["Ta", "1d", 0, 0, 0.5], ["Ta", "4k", 0.2501, 0.5, 0.2471], ["Ir", "2g", 0, 0.5, 0.7495]]}}, "values": {"formation_energy_eV_per_atom": -0.568, "energy_above_hull_meV_per_atom": 0, "cohesive_energy_eV_per_atom": 7.91, "band_gap_eV": 0.0, "states_at_fermi_level_per_eV_per_atom": 0.51, "unenhanced_sommerfeld_coefficient_mJ_per_K2_per_mol_of_atoms": 1.2, "density_g_per_cm3": 16.6, "volume_Å3_per_atom": 16.71, "magnetic_order": "none", "formation_energy_with_spin_orbit_eV_per_atom": -0.59, "band_gap_with_spin_orbit_eV": 0.0, "states_at_fermi_level_with_spin_orbit_per_eV_per_atom": 0.5, "dimensions_of_bonding": 3, "is_polar": false, "nearest_neighbours_Å": {"Ti–Ta": 2.54, "Ta–Ta": 2.56, "Ta–Ir": 2.84}, "neighbours": {"Ti": "10 Ta (2 at 2.54 and 8 at 3.13 Å, the nearest two 180° apart) and 4 Ir at 2.86 Å", "Ta1": "2 Ti at 2.54 Å (180° apart), 4 Ir at 2.86 Å and 8 Ta at 3.14 Å", "Ta2": "8 Ta (2 at 2.56 to 2.57 and 6 at 3.10 to 3.15 Å), 4 Ir (1 at 2.84, 1 at 2.86 and 2 at 2.87 Å) and 2 Ti at 3.13 Å", "Ir": "10 Ta (2 at 2.84, 4 at 2.86 and 4 at 2.87 Å) and 2 Ti at 2.86 Å [icosahedron]"}, "lowest_mixture_of_other_formulas": [{"formula": "Ta3Ir", "space_group": "Pm-3n", "share_of_atoms": 0.5, "formation_energy_eV_per_atom": -0.542, "structure_is_by_analogy": true}, {"formula": "TiTa2Ir", "space_group": "Ama2", "share_of_atoms": 0.5, "formation_energy_eV_per_atom": -0.584, "structure_is_from": "OQMD"}], "energy_above_that_mixture_meV_per_atom": -5}, "notes_on_the_results": {"notes": ["The relaxed crystal is itself among the listed phases, one from OQMD.", "No lower state came from starting with parallel or opposed spins."]}, "run_times": {"relaxation_and_ground_state": ["The learned potential PET-MAD, first guess at the structure, which DFT may not use (8 atoms): 23 s on 4 vCPUs (AMD EPYC).", "Our DFT code, r²SCAN single point, 10 runs: from 10 s (8 atoms, 250 k-points, light settings) to 57 s (16 atoms, 128 k-points, spin-polarised, light settings) on 4 vCPUs (AMD EPYC), summing to 4.5 min.", "Our DFT code, r²SCAN single point (16 atoms, 128 k-points, spin-polarised, light settings): 27 s on 16 vCPUs (AMD EPYC).", "Our DFT code, r²SCAN relaxation (8 atoms, 250 k-points, 5 steps): 23 s on 4 vCPUs (AMD EPYC).", "Our DFT code, r²SCAN single point with band energies (8 atoms, 320 k-points, bands at 168 k-points): 29 s on 4 vCPUs (AMD EPYC).", "Our DFT code, r²SCAN single point with density of states (8 atoms, 128 k-points, 1,024-point k-mesh for the density of states): 18 s on 4 vCPUs (AMD EPYC).", "Our DFT code, r²SCAN+SOC single point with density of states (8 atoms, 128 k-points, 1,024-point k-mesh for the density of states): 24 s on 16 vCPUs (AMD EPYC).", "Together these used 38 vCPU-minutes."]}}